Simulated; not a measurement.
{"formula": "YRu4As12", "space_group": "Im-3", "property": "orbital make-up of the electronic states", "method": {"name": "r²SCAN, with Löwdin's projections of the states", "program": "our DFT code", "known_error": "In our tests on 61 crystals, our DFT code and VASP agreed within 0.05 eV on a centre and 1 point on a share nine times in ten, but another choice of orbitals often changes a share by 10 to 60% of itself, and typically moves a centre by 0.1 eV, or by 0.3 for an early metal's d and 0.7 for a metal's p."}, "notes": ["Our DFT code projects the states on free atoms' orbitals, made orthogonal by Löwdin's method, and our own script averages over energy, so counts and shares are approximate.", "A shell's centre is the mean energy of the middle 80% of its filled states, over all its element's atoms, and its marks are the means around their 10% and 90% points. Its count includes its share of the bonds, so a formally empty shell has one too.", "Energies are from the Fermi level, and states are counted down to −12 eV, or −17 for Y 4d, As 4s and As 4p. A shell may have gaps between its marks, so its centre is a mean and needn't be a level. Weight in a distant band can pull a mark far out, and the centre too.", "Densities of states are of both spins, and are converged to about 5%, except beside narrow peaks and in dips. Those at the Fermi level are averaged over about 0.1 eV, so beside a steep edge they take in its tail.", "The rest of the states lies in shells that aren't named, such as most elements' outer s, or in no orbital, as between the atoms. Most metals' empty p shells aren't projected on, so their neighbours' counts and shares take in part of that weight.", "The d shell of Y is wide enough to take in part of the neighbours' states, so its weight in the filled states and at the Fermi level can be too high."], "values": {"filled_shells": {"Y 4d": {"electrons_per_atom": 1.9, "centre_eV": -3.21, "lower_mark_eV": null, "upper_mark_eV": -0.6}, "Ru 4d": {"electrons_per_atom": 7.4, "centre_eV": -2.11, "lower_mark_eV": -5.1, "upper_mark_eV": -0.5}, "As 4s": {"electrons_per_atom": 1.6, "centre_eV": -10.78, "lower_mark_eV": -13.3, "upper_mark_eV": -5.9}, "As 4p": {"electrons_per_atom": 3.3, "centre_eV": -3.27, "lower_mark_eV": -7.4, "upper_mark_eV": -0.7}}, "states_at_the_fermi_level_per_eV_per_atom": 0.39, "mean_states_per_eV_per_atom_in_ranges_from_the_fermi_level": {"−1.5 to 0 eV": 0.91, "−0.3 to 0 eV": 0.52, "0 to 0.3 eV": 0.17, "0 to 1.5 eV": 0.16}, "shares_at_the_fermi_level_percent": {"As 4p": 66, "Ru 4d": 25, "As 4s": 2, "Y 4d": 2, "the rest": 5}, "states_at_the_fermi_level_per_eV_per_atom_of_its_element": {"Y 4d": 0.12, "Ru 4d": 0.41, "As 4s": 0.011, "As 4p": 0.37}}, "structure": {"cell": {"a": 8.52}, "sites": [["Y", "2a", 0, 0, 0], ["Ru", "8c", 0.25, 0.25, 0.25], ["As", "24g", 0, 0.1486, 0.3488]], "relaxed_in": "r²SCAN", "starting_structure": "a calculated one from the Alexandria database"}, "ground_state": {"method": "r²SCAN", "program": "our DFT code", "energy_above_hull_meV_per_atom": 47, "magnetic_order": "none"}, "notes_on_the_results": {"notes": ["Part of Y 4d lies far down, among the s bands, which pull its lower mark down to −10.3 eV, so that isn't given as a value.", "Within 1.5 eV of the Fermi level the density of states, per eV and atom and averaged over about 0.1 eV, is highest (1.31) at −1.10 eV. It stays above half of that from −2.48 to −0.23 eV, which reaches beyond those 1.5 eV. Within 1.5 eV of the Fermi level it is lowest (0.006) at +0.90 eV."]}, "run_times": {"this_property": ["Our DFT code, r²SCAN single point with density of states (17 atoms, 6×6×6 k-mesh, 11×11×11 k-mesh for the density of states): 37 s on 16 vCPUs (Intel Xeon)."]}}